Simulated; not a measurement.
{"formula": "GaSe", "space_group": "R3m", "property": "lattice thermal conductivity", "of": {"temperature_K": 300}, "method": {"name": "the phonons' Boltzmann equation with three-phonon, four-phonon and isotope scattering, and wave-like tunnelling between branches, on forces from r²SCAN+rVV10", "program": "The DFT code, phono3py 4.13 and FourPhonon 1.3, with our own scripts for the force constants", "known_error": "In our test of r²SCAN+rVV10 near 300 K on 14 crystals of layers or chains, and none of molecules, it was typically a factor of 1.4 from the measured value, and mostly too high."}, "notes": ["The conductivity is a mean over directions, for the perfect lattice as it is at 0 K, whether or not that survives to this temperature.", "The force constants were fitted to the forces in 150 randomly displaced supercells, with Born charges found by perturbation theory with r²SCAN.", "Across weak bonds the value is the least sure: in three layered crystals, other random supercells moved it by 11 to 24%, and the ratio of the best direction to the worst by up to 37%.", "The strongest bonds set the cubic forces' share, which says little of a loosely held atom.", "The carriers' medians are weighted by the heat that each mode carries, and that of the free path needn't be the product of the other two. These medians follow whichever modes still carry the heat, so more scattering can raise them.", "The carriers' speed along a direction is only its part that way, and the figures that name no direction are of the mean.", "Branches are counted from the lowest at each wavevector.", "The phonons' mesh has 3,969 wavevectors, and a listed mode's share of the heat is that of all its equivalent wavevectors together. The modes nearest Γ also stand for the longer waves that the mesh misses, so their shares, and those of the lowest frequencies, depend on the mesh.", "The grains' walls are taken to scatter every phonon.", "Wavevectors q are in the reciprocal axes of the conventional cell.", "The remaining notes are on the crystal's structure and ground state.", "The gap in r²SCAN+rVV10 is typically 20 to 30% too narrow, by our tests."], "values": {"conductivity_W_per_m_K": 18, "conductivity_by_axis_W_per_m_K": {"a": 26, "b": 26, "c": 1.9}, "isotopically_pure_conductivity_W_per_m_K": 19, "conductivity_in_100_nm_grains_W_per_m_K": 8.1, "lattice_thermal_diffusivity_mm2_per_s": 11, "isochoric_heat_capacity_MJ_per_m3_K": 1.59, "heat_carriers": {"median_free_path_nm": 120, "median_speed_km_per_s": 2.2, "median_lifetime_ps": 45, "percent_of_heat_capacity_that_carries_half_the_heat": 2.4}, "heat_carriers_along_the_best_direction": {"median_speed_km_per_s": 1.9, "median_lifetime_ps": 43, "percent_of_heat_capacity_that_carries_half_the_heat": 1.7}, "heat_carriers_along_the_worst_direction": {"median_speed_km_per_s": 1.3, "median_lifetime_ps": 86, "percent_of_heat_capacity_that_carries_half_the_heat": 0.12}, "frequency_below_which_heat_is_carried_cm-1": {"50%": 53, "90%": 103}, "percent_of_heat_by_frequency_cm-1": {"0 to 20": 7, "20 to 40": 27, "40 to 60": 26, "60 to 80": 17, "80 to 100": 11, "100 to 120": 10, "over 120": 2}, "percent_of_heat_by_branch": {"1": 17, "2": 28, "3": 34, "4": 10, "5": 9, "6": 1, "7 to 12": 1}, "modes_that_carry_the_most_heat": [{"branch": 3, "at": "q = (1/21, 0, 0)", "equivalent_wavevectors": 6, "frequency_cm-1": 23, "speed_km_per_s": 4.5, "lifetime_ps": 250, "percent_of_heat": 3.8}, {"branch": 3, "at": "q = (0, 1/21, 1/3)", "equivalent_wavevectors": 6, "frequency_cm-1": 23, "speed_km_per_s": 4.2, "lifetime_ps": 250, "percent_of_heat": 2.9}, {"branch": 2, "at": "q = (1/21, 0, 0)", "equivalent_wavevectors": 6, "frequency_cm-1": 13, "speed_km_per_s": 2.6, "lifetime_ps": 380, "percent_of_heat": 2.0}, {"branch": 3, "at": "q = (1/21, 0, 1/3)", "equivalent_wavevectors": 6, "frequency_cm-1": 24, "speed_km_per_s": 4.3, "lifetime_ps": 150, "percent_of_heat": 1.7}, {"branch": 3, "at": "q = (1/21, 1/21, 1/3)", "equivalent_wavevectors": 12, "frequency_cm-1": 38, "speed_km_per_s": 4.0, "lifetime_ps": 94, "percent_of_heat": 1.6}, {"branch": 3, "at": "q = (2/21, 0, 0)", "equivalent_wavevectors": 6, "frequency_cm-1": 44, "speed_km_per_s": 4.1, "lifetime_ps": 140, "percent_of_heat": 1.2}, {"branch": 3, "at": "q = (1/21, 1/21, 0)", "equivalent_wavevectors": 6, "frequency_cm-1": 37, "speed_km_per_s": 4.1, "lifetime_ps": 120, "percent_of_heat": 1.2}, {"branch": 3, "at": "q = (0, 2/21, 1/3)", "equivalent_wavevectors": 6, "frequency_cm-1": 44, "speed_km_per_s": 4.1, "lifetime_ps": 130, "percent_of_heat": 1.1}], "heat_capacity_weighted_anharmonic_linewidth_percent_of_frequency": 0.69, "cubic_forces_at_classical_thermal_displacements_percent_of_harmonic": 17, "four_phonon_percent_of_heat_carrying_phonons_scattering": 10, "tunnelling_percent_of_conductivity": 0}, "measured": ["Measured on GaSe (P-6m2): thermal conductivity 2 W/(m K) (single crystal, along c, 300 K, read from curves of Guseinov & Rasulov 1966).", "Measured on GaSe (phase not stated): thermal conductivity 9 W/(m K) (in the basal plane).", "Measured on GaSe (P-6m2): thermal conductivity 16.2 W/(m K) (single crystal, in the basal plane, 300 K, read from curves of Guseinov & Rasulov 1966)."], "structure": {"cell": {"a": 3.755, "c": 24.095}, "sites": [["Ga", "3a", 0, 0, 0], ["Ga", "3a", 0, 0, 0.1009], ["Se", "3a", 0, 0, 0.2853], ["Se", "3a", 0, 0, 0.4823]], "relaxed_in": "r²SCAN+rVV10", "starting_structure": "a calculated one from the Materials Project"}, "ground_state": {"method": "r²SCAN+rVV10", "program": "dft", "energy_above_hull_meV_per_atom": 0, "magnetic_order": "none"}, "notes_on_the_results": {"notes": ["The conductivity would be 13% higher without four-phonon scattering, and 14% lower in the relaxation-time approximation.", "Our own correction for the longest sound waves, which phono3py's mesh samples poorly, gives 6% of the conductivity.", "A separate calculation of its harmonic spectrum, by frozen waves, found no imaginary mode at its own wavevectors."]}, "run_times": {"this_property": ["Drawing of randomly displaced supercells: 1 s on 4 vCPUs (AMD EPYC).", "r²SCAN+rVV10 single point, 62 runs: from 11 s (20 atoms, 20 k-points) to 48 s (32 atoms, 12 k-points) on 16 vCPUs, summing to 24 min.", "r²SCAN+rVV10 single point, 92 runs: from 21 s (16 atoms, 18 k-points) to 99 s (28 atoms, 2×2×2 k-mesh) on 4 vCPUs (AMD EPYC), summing to 79 min.", "r²SCAN DFPT permittivity and Born charges with their ground state (4 atoms, 256 k-points, 1,176-point k-mesh for the field's response in a reduced basis): 5.2 min on 4 vCPUs (AMD EPYC).", "phono3py and FourPhonon, phonon Boltzmann transport with three-phonon scattering and randomly sampled four-phonon processes, after a fit of force constants to given forces (4 atoms, 3,969 three-phonon q-points): 4.5 min on 16 vCPUs (Intel Xeon).", "Together these used 13 vCPU-hours."]}}